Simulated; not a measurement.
{"formula": "LaSeF", "space_group": "P6_3/mmc", "property": "point defect", "of": {"defect": "Cl on Se's site"}, "method": {"name": "r²SCAN supercell at one k-point, searched from several starting structures in PBEsol, relaxed in VASP, given its energies by single points in our DFT code, corrected for its size, and set against HSE06's band edges", "program": "VASP 6.6.1 for the supercells' structures, with our DFT code for their energies, our DFT code for the band edges and the permittivity, and pydefect 0.10.1 for the correction", "known_error": "Twenty donors' levels were 0.15 eV from measured ones on average, but the seven deeper than 0.1 eV were 0.4 off and the worst 1.4; formation energies were 0.5 eV off for Schottky and Frenkel pairs, nearly all in halides, and a like calculation of neutral oxygen vacancies was 0.8 eV off. All those tests but the oxygen vacancies' had VASP's energies for the supercells, and not our DFT code's. The cells weren't relaxed again in our DFT code, which would usually change the energies only slightly."}, "notes": ["Charges from +1 to −1 were calculated, in a supercell of 48 atoms whose images lie 11.0 Å apart. There, at one mean-value k-point, away from Γ, VASP relaxed nine defect structures with PBEsol, and then, with r²SCAN, the best at each charge that the defect held. A relaxation stops, often at its first step in the second functional, once it is predicted to gain under 4 meV more in the first or 8 meV in the second, and that gain is counted. One that runs out of steps may have up to 50 meV left. The size correction (after Kumagai and Oba) uses a static permittivity of 18 to 21 by axis.", "The remaining notes are on the crystal's structure and ground state.", "The gap in r²SCAN is typically 20 to 30% too narrow, by our tests."], "caution": "Some of these results are doubtful; see the notes after them.", "structure": {"cell": {"a": 4.223, "c": 8.247}, "sites": [["La", "2c", "1/3", "2/3", 0.25], ["Se", "2a", 0, 0, 0], ["F", "2d", "1/3", "2/3", 0.75]], "relaxed_in": "r²SCAN", "starting_structure": "a calculated one from the Materials Project"}, "values": {"host_band_gap_eV": 2.63, "stable_charges": [1, 0], "further_charges_may_be_stable": true, "transition_levels": [{"charges": "+1/0", "above_valence_band_eV": 2.61, "below_conduction_band_eV": 0.02, "kind": "shallow donor"}], "formation_energy_with_fermi_level_at_valence_band_top_eV": {"+1": -2.35, "0": 0.26}, "formation_energy_with_fermi_level_in_mid_gap_eV": -1.04, "growth_for_these_energies": {"favours_the_defect": "most", "chemical_potentials_from_elements_at_0_K_eV": {"Cl": -3.2, "Se": -2.94}, "in_equilibrium_with": ["solid La₂SeF₄ (structure by analogy)", "solid LaCl₃ from the Materials Project", "solid LaSe from the Materials Project"]}}, "ground_state": {"method": "r²SCAN", "program": "our DFT code", "energy_above_hull_meV_per_atom": 0, "magnetic_order": "none"}, "notes_on_the_results": {"notes": ["Aligned by the mean electrostatic potential, HSE06's valence-band top lies 0.30 eV below r²SCAN's, and its conduction-band bottom 0.17 eV above r²SCAN's, whose gap is 2.16 eV with the supercell's settings. Unless it is said below, a deep level stays put while those edges move, so its depth changes by that edge's shift.", "The formation energies and levels are from single points in our DFT code with r²SCAN, at the same k-point, on the structures that VASP relaxed: the perfect cell's and the defect's at a charge of +1. The elements' energies are our DFT code's too, as the chemical potentials are. The structures, the spins, the orbitals that decide which states count and the band masses are VASP's. So are r²SCAN's own gap and band edges above.", "The level (+1/0) is shallow: no deeper state of its electron was found by a search that began in PBEsol, and a hydrogen-like model with a calculated band mass of 0.45 free-electron masses binds it by roughly 0.018 eV.", "At a charge of +1, it has 6 F at 3.10 Å, 6 La at 3.27 Å and 8 Se at 4.13 to 4.22 Å, where Se had 6 La at 3.19 Å, 6 F at 3.19 Å and 8 Se at 4.12 to 4.22 Å.", "Much of the conduction-band bottom lies on La, whose 4f levels r²SCAN misplaces, so the defect's levels are less sure than usual. At a charge of −1 the extra electrons spread widely from each of the search's usual starting structures that settled in PBEsol, whose conduction band lies too low. So three distorted starting structures were relaxed again at a k-point where that band lies 0.34 eV higher. None gave a settled structure with those electrons localised in the gap. A DX centre isn't ruled out.", "Cl₂ and F₂ are taken as no richer than at 1000 K and 1 bar, and all else is at 0 K. With the Fermi level less than 2.35 eV above the valence-band top its energy is below zero, so it would form until it had pushed the Fermi level back.", "Only the nearest neighbours are listed, so longer bonds may be left out. HSE06 often makes so wide a gap too narrow, by a few tenths of an eV or, in the widest, by over 2 eV, so levels may lie further from one edge or both than is given, and one just inside the true gap may be missed. The edges' error also passes into the formation energies of charged states, and of those with a shallow or localised carrier.", "The remaining notes are on the crystal's structure and ground state.", "Only estimates put some other structures of this formula higher, so one may still be lower. They rest partly on a stored DFT result in our DFT code's r²SCAN+D4, shifted by a fit to the scale of our DFT code's r²SCAN, and partly on structures that a learned potential relaxed, and DFT didn't."]}, "run_times": {"this_property": ["Our DFT code, r²SCAN single point, 3 runs: from 6 s (6 atoms, 108 k-points) to 21 s (48 atoms, 1 k-point, charged cell) on 4 vCPUs, summing to 33 s.", "Our DFT code, HSE06 single point (6 atoms, 108 k-points): 20 s on 16 vCPUs (AMD EPYC).", "Our DFT code, r²SCAN single point with band energies (6 atoms, 196 k-points, bands at 4 k-points): 6 s on 4 vCPUs (AMD EPYC).", "Our DFT code, r²SCAN DFPT Γ-point phonons, permittivity and Born charges with their ground state (6 atoms, 196 k-points, further k-points of its own for the field's response): 24 s on 16 vCPUs (AMD EPYC).", "pydefect, finite-size charge corrections, 9 runs: 2 to 3 s each on 4 vCPUs, summing to 22 s.", "Its runs, timed or not, include those on the perfect crystal, and any on an element, but not those behind its hull of competing phases."]}}